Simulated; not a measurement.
{"formula": "Ba6AuN2", "space_group": "C2/m", "property": "electric field gradients and quadrupole couplings", "method": {"name": "r²SCAN+rVV10", "program": "dft", "known_error": "In our tests on 74 crystals, 83 quadrupole couplings of various elements lay typically 10% from the measured ones, and within 25% four times in five, though small ones can be far off."}, "notes": ["The gradients are for atoms at rest. Vzz is the tensor's principal value of largest size. A coupling is the size of eQVzz/h, for the isotope's tabulated quadrupole moment Q (Stone, IAEA, INDC(NDS)-0833, 2021). A site's number counts its element's sites in the structure's order. The gradients are calculated with harder PAW data than usual, which can change the gradients at elements other than Au by about a tenth.", "Spin–orbit coupling is left out, which can move the gradients at and beside Au. In our tests it moved some heavy elements' by next to nothing, and Bi's in Bi₂Se₃ by over half."], "caution": "Some of these results are doubtful; see the notes after them.", "values": {"sites": {"Ba1": {"Vzz_1e21_V_per_m2": -19.8, "asymmetry": 0.1, "isotope": "137Ba", "quadrupole_coupling_size_MHz": 113, "highest_NQR_line_MHz": 56.5}, "Ba2": {"Vzz_1e21_V_per_m2": -16.9, "asymmetry": 0.9, "isotope": "137Ba", "quadrupole_coupling_size_MHz": 96.4, "highest_NQR_line_MHz": 54.4}, "Ba3": {"Vzz_1e21_V_per_m2": -14.9, "asymmetry": 0.46, "isotope": "137Ba", "quadrupole_coupling_size_MHz": 84.8, "highest_NQR_line_MHz": 43.9}, "N": {"Vzz_1e21_V_per_m2": 1.09, "asymmetry": 0.76, "isotope": "14N", "quadrupole_coupling_size_MHz": 0.539, "highest_NQR_line_MHz": 0.507}}}, "structure": {"cell": {"a": 14.611, "b": 5.22, "c": 10.133, "beta": 108.28}, "sites": [["Ba", "4i", 0.0706, 0, 0.7198], ["Ba", "4i", 0.3025, 0, 0.4381], ["Ba", "4i", 0.3549, 0, 0.8742], ["Au", "2a", 0, 0, 0], ["N", "4i", 0.2213, 0, 0.6492]], "relaxed_in": "r²SCAN+rVV10", "starting_structure": "a calculated one from the Alexandria database"}, "ground_state": {"method": "r²SCAN+rVV10", "program": "dft", "energy_above_hull_meV_per_atom": 69, "magnetic_order": "none"}, "notes_on_the_results": {"notes": ["By Löwdin's projections, Au's d orbitals hold 9.73 electrons, and dxy + dx²−y² − (dxz + dyz)/2 − dz² is −0.01, with z along the axis of Vzz. These counts move charge from anions to cations, so they compare only between sites with like neighbours, and to about 0.03 electron. A positive imbalance makes Vzz more positive, but uneven p orbitals, which aren't counted, often outweigh it.", "At Ba1, Ba2, Ba3 and N, a coarser mesh of k-points may change the gradient by up to a quarter, or by 0.04 × 10²¹ V/m² where it is small.", "Where the asymmetry is near 1, Vzz's sign and axis say little."]}, "run_times": {"this_property": ["r²SCAN+rVV10 single point with electric field gradients, 2 runs (9 atoms, 800 eV cutoff): 85 s (576 k-points) and 2.0 min (1,152 k-points) on 16 vCPUs (AMD EPYC).", "r²SCAN+rVV10 single point (9 atoms, 240 k-points): 24 s on 16 vCPUs (AMD EPYC).", "Together these used 61 vCPU-minutes."]}}